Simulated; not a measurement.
{"formula": "Ba5Nb4O15", "space_group": "P-3m1", "property": "the electronic and static permittivities, Born charges and optical vibrations at Γ", "method": {"name": "the dielectric response, starting from the crystal as relaxed in HSEsol", "program": "our DFT code", "run_in": "HSEsol", "as_run": ["Our DFT code calculated the response to a field and the vibrations at Γ by perturbation theory in HSEsol, for the relaxed crystal. The force constants come from a coarser k-mesh than usual, and are corrected by the change that r²SCAN shows between the two."], "by_quantity": ["birefringence: HSEsol, of the electrons alone, at long wavelengths; in size", "refractive index: HSEsol, of the electrons alone, at long wavelengths"], "in_general": "Perturbation theory gives the electronic permittivity and, except in most magnets, the Born charges. Where it can't take the ground state's functional, another stands in. Harmonic vibrations give the ions' part. Against measurements, r²SCAN's electronic permittivity was typically 5% off (HSE06's 2%), at worst 31% high or 66% low, and the top frequency 3%. Across 120 crystals, r²SCAN's static permittivity was typically 4% off below 20, and 21% above. Our DFT code gives the electrons' response and force constants. A repeat uses VASP. Our own scripts take slopes where runs give only forces or Berry phases, impose symmetry and sum rules, find the modes, and apply Gonze and Lee's formulas."}, "notes": ["Our DFT code calculated the response to a field and the vibrations at Γ by perturbation theory in HSEsol, for the relaxed crystal. The force constants come from a coarser k-mesh than usual, and are corrected by the change that r²SCAN shows between the two."], "values": {"electronic_permittivity": 4.45, "static_permittivity": 56.8, "refractive_index": 2.109, "birefringence": 0.117, "lowest_optical_vibration_at_Γ_in_cm⁻¹": 69, "highest_vibration_at_Γ_without_the_longitudinal_shift_in_cm⁻¹": 884, "highest_vibration_at_Γ_with_the_longitudinal_shift_in_cm⁻¹": 889}, "structure": {"cell": {"a": 5.741, "c": 11.684}, "sites": [["Ba", "1a", 0, 0, 0], ["Ba", "2d", "1/3", "2/3", 0.209], ["Ba", "2d", "1/3", "2/3", 0.5696], ["Nb", "2c", 0, 0, 0.3164], ["Nb", "2d", "1/3", "2/3", 0.895], ["O", "3e", 0.5, 0, 0], ["O", "6i", 0.1639, 0.8361, 0.3868], ["O", "6i", 0.1692, 0.8308, 0.8084]], "relaxed_in": "HSEsol", "starting_structure": "a measured one from the Crystallography Open Database"}, "notes_on_the_results": {"notes": ["Electronic permittivity ε∞, with the ions held: 4.61 in the plane of a and b and 4.12 along c, with a mean of 4.45. Well below the gap and above the vibrations, the mean gives a refractive index of 2.109, and the birefringence is 0.117, with the lower index for a field along c.", "Born charges in e, as means over directions, with their range over an element's sites: Ba +2.64 to +3.10, Nb +5.86 to +7.20, O −2.99 to −2.44.", "Static permittivity, with the ions free and the cell held: 74.7 in the plane of a and b and 21.0 along c, with a mean of 56.8. Of the 52.3 that the ions add to the mean, 26.6 comes from the vibration at 122 cm⁻¹ (kinetic energy 70% O and 30% Ba), 12.3 from that at 69 cm⁻¹ (77% Ba and 15% O) and 5.15 from that at 201 cm⁻¹ (67% Nb and 26% O). The polar vibrations' mean frequency, weighted by what each adds and taken over inverse squares, is 104 cm⁻¹.", "Optical vibrations at Γ, without the longitudinal shift, run from 69 to 884 cm⁻¹, and number 69. The lowest one's kinetic energy is 77% Ba and 15% O, and the highest one's 96% O. With the field that a long polar wave brings, the highest frequency in any direction is 889 cm⁻¹."]}, "run_times": {"this_calculation": ["Our DFT code, HSEsol DFPT Γ-point phonons with their ground state (24 atoms, 18 k-points): 15 min on 32 vCPUs (Intel Xeon).", "Our DFT code, r²SCAN DFPT Γ-point phonons with their ground state, 2 runs (24 atoms): 5.5 min (18 k-points) and 10 min (36 k-points) on 16 vCPUs (Intel Xeon).", "Our DFT code, HSEsol single point (24 atoms, 9 k-points): 24 s on 16 vCPUs (AMD EPYC).", "Our DFT code, HSEsol DFPT permittivity and Born charges with their ground state (24 atoms, 9 k-points): 2.4 min on 16 vCPUs (AMD EPYC).", "Our DFT code, HSEsol DFPT permittivity and Born charges with their ground state (24 atoms, 36 k-points): 3.2 min on 32 vCPUs (AMD EPYC).", "Our DFT code, r²SCAN DFPT permittivity and Born charges with their ground state (24 atoms, 9 k-points): 61 s on 4 vCPUs (AMD EPYC).", "Our DFT code, r²SCAN DFPT permittivity and Born charges with their ground state (24 atoms, 36 k-points, 48-point k-mesh for the field's response in a reduced basis): 1.8 min on 16 vCPUs (AMD EPYC).", "Together these used 15 vCPU-hours."]}}